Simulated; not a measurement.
{"material": "amorphous Ge₃₂Se₃₅Te₃₃", "nominal_atomic_percent": {"Ge": 32.0, "Se": 35.0, "Te": 33.0}, "how_its_cells_were_made": "A learned potential (a NEP) cooled 6 melts of about 100 atoms (starting temperature 1200 K) at 0.7 K/ps, under 0.3 GPa, and another, PET-MAD, annealed them. VASP, in r²SCAN+rVV10 without spin, then relaxed each glass's atoms and volume at 0 K. The melts were cooled under a load, which was chosen to bring six trial glasses near their measured densities. So fast a quench leaves more disorder than a real glass has, and the composition may really crystallise or unmix.", "cell": "Number 5 of 6. One cell's values scatter about the glass's.", "atoms_in_the_cell": {"Ge": 32, "Se": 35, "Te": 33}, "structure": {"method": "A learned potential's quench, last relaxed in r²SCAN+rVV10 by our DFT code.", "cubic_cell_side_angstrom": 14.783, "positions_angstrom": {"Ge": [[3.13, 2.26, 11.81], [1.08, 13.72, 6.61], [3.52, 7.7, 4.5], [8.36, 8.11, 3.3], [9.37, 5.83, 1.19], [1.76, 14.56, 14.52], [7.73, 13.43, 8.48], [10.18, 9.69, 6.22], [6.97, 10.18, 14.73], [5.82, 1.03, 0.83], [14.22, 2.17, 11.96], [10.48, 11.2, 2.67], [0.89, 6.19, 3.62], [5.03, 6.48, 7.69], [6.55, 8.65, 10.51], [12.98, 3.86, 5.53], [6.49, 2.27, 4.18], [10.17, 7.96, 13.1], [7.99, 10.44, 9.28], [10.25, 2.93, 13.21], [0.45, 12.1, 1.8], [12.38, 13.45, 1.12], [13.23, 0.36, 6.98], [12.81, 8.02, 11.55], [12.17, 7.05, 3.73], [3.35, 3.34, 14.05], [6.47, 3.3, 12.63], [2.28, 11.02, 4.95], [2.8, 7.94, 9.75], [7.52, 3.07, 7.59], [5.81, 1.3, 7.29], [3.73, 8.78, 12.92]], "Se": [[0.58, 10.41, 3.44], [10.64, 7.21, 10.9], [8.58, 4.14, 11.98], [2.91, 5.81, 8.4], [6.99, 11.49, 7.34], [14.27, 14.22, 2.38], [4.35, 9.92, 4.47], [5.81, 14.68, 9.17], [8.55, 12.49, 10.47], [7.51, 5.96, 2.69], [8.36, 6.88, 14.15], [10.55, 7.89, 2.09], [2.92, 6.57, 2.45], [3.92, 6.81, 11.67], [11.22, 4.97, 4.28], [0.67, 1.23, 7.06], [5.27, 6.32, 5.32], [12.4, 7.74, 13.91], [7.3, 2.49, 1.97], [11.97, 1.7, 5.41], [10.23, 13.57, 2.07], [10.15, 9.48, 8.55], [3.45, 1.59, 0.98], [5.37, 4.6, 14.27], [6.53, 1.01, 13.32], [14.58, 6.65, 10.76], [13.68, 13.0, 6.02], [5.04, 8.74, 8.46], [2.43, 12.31, 0.54], [8.03, 3.66, 5.32], [13.97, 7.03, 2.2], [1.4, 7.49, 5.58], [2.69, 13.34, 4.89], [8.53, 8.07, 5.64], [4.16, 2.86, 4.2]], "Te": [[1.33, 10.2, 7.28], [12.06, 3.53, 11.44], [1.23, 3.56, 10.67], [4.92, 10.66, 11.49], [5.05, 3.36, 10.47], [10.96, 3.84, 0.83], [3.06, 14.46, 12.12], [12.21, 14.55, 9.35], [7.62, 10.55, 2.51], [14.51, 2.49, 14.59], [5.73, 12.34, 13.94], [9.11, 10.35, 13.17], [1.24, 4.77, 14.62], [12.33, 14.48, 13.5], [13.1, 10.99, 0.74], [5.07, 8.49, 0.36], [9.53, 0.06, 7.2], [0.53, 3.72, 4.35], [5.84, 13.47, 1.84], [9.49, 2.11, 9.01], [6.36, 14.68, 5.16], [9.67, 0.4, 13.4], [14.65, 14.58, 10.66], [7.22, 5.44, 8.68], [12.52, 4.56, 7.99], [13.01, 10.47, 10.7], [3.75, 2.83, 6.72], [13.68, 7.05, 8.36], [1.92, 12.47, 8.74], [10.13, 12.02, 5.17], [1.2, 9.07, 13.66], [0.5, 11.29, 12.2], [12.6, 8.83, 5.54]]}}, "density": {"method": "The volume that VASP's r²SCAN+rVV10 gave after the learned potential's quench.", "known_error": "It was about 4% under the measured density in 32 chalcogenide glasses and films.", "g_per_cm3": 4.78}, "thermal_conductivity": {"method": "Calculated by the harmonic theory of Allen and Feldman, in r²SCAN+rVV10 without spin, by our plane-wave PAW DFT code. That relaxed the cell's atoms again at its volume, to 0.003 eV/Å, and found its force constants by perturbation theory, at 300 eV and Γ. They were interpolated to 4×4×4 wavevectors, with the long-ranged forces of the Born charges. A mode's diffusivity sums its couplings to the others by the heat flux, and we gave that sum's delta function a Gaussian's standard deviation of 0.34 meV, which is four spacings of the lower half of the modes. The modes have Bose–Einstein statistics, and the structure is frozen at every temperature. Anharmonicity, the long free paths of sound waves, any electrons' heat and a film's interfaces are left out.", "known_error": "It usually reads low, and it failed its check on changes. For about 35 chalcogenide glasses and films at room temperature, it gave a median of about 0.75 of the measured value, and 0.6 to 1.15 for eight in ten. Most bulk selenides read about 0.7, as did Ge₂Sb₂Te₅, the best-measured film, while one laboratory's films and two Te-rich glasses mostly read high. It followed the changes among bulk Ge–Ga–Se glasses, but among like tellurides it did worse than assuming none. Other temperatures are unchecked, and many such glasses soften or crystallise below 600 K.", "at_300_k_w_per_m_k": 0.133, "along_x_y_and_z_at_300_k_w_per_m_k": [0.141, 0.131, 0.128], "by_temperature_w_per_m_k": {"100 K": 0.122, "150 K": 0.128, "200 K": 0.131, "250 K": 0.132, "300 K": 0.133, "400 K": 0.134, "500 K": 0.134, "600 K": 0.135}}, "dielectric_response": {"method": "Perturbation theory in r²SCAN+rVV10 by our DFT code, on one shifted k-point, with the ions' part from the harmonic modes at Γ. One soft mode can dominate that part in a cell.", "known_error": "These weren't checked against measurements, and defect levels in a quenched cell's gap can inflate them. In 99 chalcogenide cells the electronic constant was a median 6% above that of a method in VASP, and the static one 9%. In this cell, the program warned that the k-points may be too few for this response.", "electronic_dielectric_constant": 9.51, "static_dielectric_constant": 13.8, "mean_born_charges_e": {"Ge": 2.26, "Se": -1.49, "Te": -0.62}}, "run_times": ["r²SCAN+rVV10 relaxation, perturbation theory with a field and Allen–Feldman sums in our DFT code (100 atoms): 825 s on 16 vCPUs (AMD EPYC)."]}